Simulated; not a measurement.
{"formula": "MnGaSn2S5", "space_group": "Cmc2_1", "property": "electric field gradients and quadrupole couplings", "method": {"name": "r²SCAN+rVV10", "program": "dft", "known_error": "In our tests on 74 crystals, none a known magnet or with a U, 83 quadrupole couplings lay typically 10% from the measured ones, but small ones can be far off, and in four salts with nearly degenerate d orbitals Fe's Mössbauer splittings were mostly 1.6 to 3 times too large."}, "notes": ["The gradients are for atoms at rest. Vzz is the tensor's principal value of largest size. A coupling is the size of eQVzz/h, for the isotope's tabulated quadrupole moment Q (Stone, IAEA, INDC(NDS)-0833, 2021). A site's number counts its element's sites in the structure's order.", "Spin–orbit coupling is left out, which can move the gradients at and beside Sn. In our tests it moved some heavy elements' by next to nothing, and Bi's in Bi₂Se₃ by over half.", "The gradients are those of the magnetic state, whose order, uneven filling of the orbitals or slight distortion can give a site a gradient or an asymmetry that the structure's symmetry forbids. Where it makes a site's atoms differ, the largest is given. An NQR line leaves out the hyperfine field of that order, which would split it.", "The remaining notes are on the crystal's structure and ground state.", "r²SCAN+rVV10 can give a metal moments that are too large, or that the real one lacks, and can choose the wrong order."], "caution": "Some of these results are doubtful; see the notes after them.", "structure": {"cell": {"a": 3.63, "b": 18.105, "c": 11.923}, "sites": [["Mn", "4a", 0, 0.2173, 0], ["Ga", "4a", 0, 0.4354, 0.4326], ["Sn", "4a", 0, 0.104, 0.2711], ["Sn", "4a", 0, 0.1324, 0.6335], ["S", "4a", 0, 0.0399, 0.0417], ["S", "4a", 0, 0.2836, 0.6326], ["S", "4a", 0, 0.3142, 0.3744], ["S", "4a", 0, 0.3535, 0.9789], ["S", "4a", 0, 0.4983, 0.2689]], "relaxed_in": "r²SCAN+rVV10", "starting_structure": "a calculated one from the Alexandria database"}, "values": {"sites": {"Mn": {"Vzz_1e21_V_per_m2": 1.48, "asymmetry": 0.21, "isotope": "55Mn", "quadrupole_coupling_size_MHz": 11.8, "highest_NQR_line_MHz": 3.5}, "Ga": {"Vzz_1e21_V_per_m2": -1.03, "asymmetry": 0.43, "Vzz_axis": "along c", "isotope": "69Ga", "quadrupole_coupling_size_MHz": 4.27, "highest_NQR_line_MHz": 2.2}, "Sn1": {"Vzz_1e21_V_per_m2": 16.7, "asymmetry": 0.66}, "Sn2": {"Vzz_1e21_V_per_m2": -14.0, "asymmetry": 0.8}, "S1": {"Vzz_1e21_V_per_m2": -8.07, "asymmetry": 0.62, "isotope": "33S", "quadrupole_coupling_size_MHz": 13.5, "highest_NQR_line_MHz": 7.19}, "S2": {"Vzz_1e21_V_per_m2": -1.66, "asymmetry": 0.82, "isotope": "33S", "quadrupole_coupling_size_MHz": 2.78, "highest_NQR_line_MHz": 1.54}, "S3": {"Vzz_1e21_V_per_m2": 3.41, "asymmetry": 0.49, "isotope": "33S", "quadrupole_coupling_size_MHz": 5.72, "highest_NQR_line_MHz": 2.97}, "S4": {"Vzz_1e21_V_per_m2": -5.98, "asymmetry": 0.34, "isotope": "33S", "quadrupole_coupling_size_MHz": 10.0, "highest_NQR_line_MHz": 5.11}, "S5": {"Vzz_1e21_V_per_m2": 6.43, "asymmetry": 0.36, "isotope": "33S", "quadrupole_coupling_size_MHz": 10.8, "highest_NQR_line_MHz": 5.51}}}, "ground_state": {"method": "r²SCAN+rVV10", "program": "dft", "energy_above_hull_meV_per_atom": 59, "magnetic_order": "antiferromagnetic"}, "notes_on_the_results": {"notes": ["By Löwdin's projections, Ga's p orbital along the axis of Vzz holds 0.59 electrons, and the two across it 0.58 each on average. These counts move charge from anions to cations, so they compare only between sites with like neighbours, and to about 0.03 electron. In our tests an imbalance of under 0.2 electron followed the gradient poorly.", "At Mn, Sn1, Sn2, S1, S2, S3, S4 and S5, a coarser mesh of k-points may change the gradient by up to a quarter, or by 0.04 × 10²¹ V/m² where it is small.", "Where the asymmetry is near 1, Vzz's sign and axis say little.", "The remaining notes are on the crystal's structure and ground state.", "The ground state's bands, in r²SCAN+rVV10, touch or overlap only slightly, and that functional can close a real gap."]}, "run_times": {"this_property": ["r²SCAN+rVV10 single point with electric field gradients, 2 runs (36 atoms, spin-polarised): 1.9 min (72 k-points) and 2.7 min (126 k-points) on 16 vCPUs (AMD EPYC).", "r²SCAN+rVV10 single point (36 atoms, 120 k-points, spin-polarised): 3.6 min on 16 vCPUs (AMD EPYC).", "Together these used 2.2 vCPU-hours."]}}